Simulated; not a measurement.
{"formula": "Cs4AtCl3", "space_group": "Cmmm", "property": "effective masses", "method": {"name": "r²SCAN+rVV10 without spin–orbit coupling or phonons, as the bare bands' conductivity masses, averaged over each edge's carriers at 300 K", "program": "The DFT code and BoltzTraP2 26.3.1", "known_error": "Without spin–orbit coupling, masses in compounds of Tl, Pb, Bi, Po or At can be far off, and in our tests on two lead chalcogenides were about four times the measured ones or more."}, "notes": ["A carrier's mass is the harmonic mean over directions.", "The distance to the next band is the least at one k-point, among the states within 0.1 eV of the edge.", "Spin–orbit coupling on its heavy atoms can change the masses markedly.", "Values are capped at 50 mₑ. A heavier mass is only rough, and the interpolation's noise can make it far too light.", "The remaining notes are on the crystal's structure and ground state.", "Nearly all the compounds of At from which the hull is built are copies of like elements' compounds, so a missing competing phase is likelier than usual.", "Spin–orbit coupling, left out unless a result names it, is strong in At. In our r²SCAN tests it raised four astatides' formation energies by 0.2 eV per At atom, lowered KAtF₄'s by as much, and narrowed the astatides' gaps by up to 0.9 eV.", "The gap in r²SCAN+rVV10 is typically 20 to 30% too narrow, by our tests.", "With spin–orbit coupling a gap in r²SCAN+rVV10 is usually too narrow, so it needn't be nearer the real one than the gap without."], "values": {"electron_mass_mₑ": 0.39, "electron_masses_by_direction_mₑ": {"along a": 0.38, "along b": 0.39, "along c": 0.39}, "electron_density_of_states_mass_mₑ": 0.38, "effective_density_of_conduction_states_at_300_K_per_cm3": 5.9e+18, "conduction_bottom_at": "Γ", "distance_to_the_next_conduction_band_eV": 0.38, "hole_mass_mₑ": 2.7, "hole_masses_by_direction_mₑ": {"along c": 0.96, "along a": 17, "along b": "over 50"}, "hole_density_of_states_mass_mₑ": 5.3, "effective_density_of_valence_states_at_300_K_per_cm3": 3e+20, "valence_top_at": "Γ", "distance_to_the_next_valence_band_eV": 0.17}, "structure": {"cell": {"a": 10.121, "b": 14.341, "c": 5.07}, "sites": [["Cs", "4g", 0.2251, 0, 0], ["Cs", "4j", 0, 0.2383, 0.5], ["At", "2c", 0.5, 0, 0.5], ["Cl", "2d", 0, 0, 0.5], ["Cl", "4e", 0.25, 0.25, 0]], "relaxed_in": "r²SCAN+rVV10", "starting_structure": "a guess, made by putting other elements into another crystal's structure, with its cell estimated from like compounds, by learned potentials and a fit to DFT's volumes"}, "ground_state": {"method": "r²SCAN+rVV10", "program": "dft", "energy_above_hull_meV_per_atom": 67, "magnetic_order": "none"}, "notes_on_the_results": {"notes": ["Holes, whose edge lies at Γ: 0.96 mₑ along c, 17.4 along a and 1000 along b, with a harmonic mean of 2.73. Their density-of-states mass, with all bands and valleys, is 5.25 mₑ. At the edge's own wavevector, the next band lies 0.27 eV lower. Among the states within 0.1 eV of the edge, that vertical distance falls to about 0.17 eV."]}, "run_times": {"this_property": ["r²SCAN+rVV10 single point with band energies (8 atoms, 32 k-points, bands at 33 k-points): 33 s on 4 vCPUs (Intel Xeon).", "r²SCAN+rVV10 single point with band energies, 5 runs (8 atoms, 32 k-points): from 13 s (bands at 49 k-points) to 39 s (bands at 320 k-points) on 16 vCPUs (Intel Xeon), summing to 2.0 min.", "BoltzTraP2, band interpolation and Boltzmann transport (8 atoms, 5 bands, 398 irreducible k-points): 9 s on 4 vCPUs (AMD EPYC).", "Together these used 35 vCPU-minutes."]}}